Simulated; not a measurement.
{"formula": "Cs2TlUCl8", "space_group": "P2/m", "property": "magnetic ground state among collinear orders", "method": {"name": "r²SCAN+U (U = 1 eV on uranium)", "program": "dft", "known_error": "On oxides and halides of Ce and uranium we have tested it on only two measured magnets, which are too few to give its error."}, "notes": ["The moments are spins alone, and a site's is that within a sphere whose radius is about 0.4 of its atom's shortest bond.", "A label such as Cl2 counts that element's sites, in the structure's order.", "The values with spin–orbit coupling rest on a further run, with no atom moved and the spins started along c. All the others leave it out. A small change in an actinide's spin doesn't show that the coupling matters little.", "The moments on uranium are the spins alone, without the orbital moment, which opposes the spin and is usually as large or larger. The real moments on uranium, and their order, may be quite different, or they may vanish.", "In our tests on UO₂, CeO₂ and CeF₃, the gap in r²SCAN+U was about 1 to 3 eV too narrow (against the measured gaps in Chen and Kaltsoyannis, J. Phys. Chem. C 126, 11426, 2022; Lukens et al., Chemical Science, 2023; and Itoh et al., Journal of Luminescence, 2009).", "With spin–orbit coupling a gap in r²SCAN+U is usually too narrow, so it needn't be nearer the real one than the gap without."], "caution": "Some of these results are doubtful; see the notes after them.", "structure": {"cell": {"a": 5.92, "b": 10.192, "c": 8.094, "beta": 105.15}, "sites": [["Cs", "2i", 0, 0.2381, 0], ["Tl", "1g", 0.5, 0, 0.5], ["U", "1h", 0.5, 0.5, 0.5], ["Cl", "2m", -0.0043, 0, 0.2679], ["Cl", "2n", 0.0897, 0.5, 0.3056], ["Cl", "4o", 0.4106, 0.3186, 0.6899]], "relaxed_in": "r²SCAN+U (U = 1 eV on uranium)", "starting_structure": "a calculated one from the Alexandria database"}, "values": {"magnetic_order": "ferromagnetic", "kind_of_order_is_decided_in_this_method": false, "net_moment_μB_per_formula_unit": 1.0, "magnetisation_T": 0.025, "site_moments_μB": {"U": 1.12, "Cl2": -0.04, "Cl3": -0.04}, "with_spin_orbit": {"sizes_of_spin_moments_μB": {"U": 1.03}, "net_spin_moment_μB_per_formula_unit": 0.93}, "without_it_on_the_same_k_points": {"sizes_of_spin_moments_μB": {"U": 1.12}, "net_spin_moment_μB_per_formula_unit": 1.0}, "list_of_orders": [{"order": "spins opposed in none of the U–U pairs at 5.92 Å, none at 8.09 Å and all at 10.19 Å", "energy_meV_per_magnetic_atom": 0.0}, {"order": "spins opposed in none of the U–U pairs at 5.92 Å, all at 8.09 Å and all at 10.19 Å", "energy_meV_per_magnetic_atom": 0.0}, {"order": "spins opposed in none of the U–U pairs at 5.92 Å, all at 8.09 Å and none at 10.19 Å", "energy_meV_per_magnetic_atom": 0.0}, {"order": "parallel spins", "energy_meV_per_magnetic_atom": 0}, {"order": "spins opposed in all of the U–U pairs at 5.92 Å, all at 8.09 Å and all at 10.19 Å", "energy_meV_per_magnetic_atom": 0.1}]}, "ground_state": {"method": "r²SCAN+U", "program": "dft", "energy_above_hull_meV_per_atom": 124}, "notes_on_the_results": {"notes": ["By their coarse meshes of k-points, the list's energies can be several meV off.", "The lowest orders that were compared lie within 1 meV per magnetic atom of each other, so in this method the crystal would order only below about 10 K, if at all, unless other pairs of spins couple more strongly.", "The crystal's relaxation moved far from the starting structure.", "The magnetic order is undecided, since the lowest states are too close to rank with confidence. One of them has opposed spins and no net moment, and the values are for another.", "This is the lowest state found from 13 collinear starts. The list's distances and energies, per U, are from rougher runs with fewer k-points, on the structure relaxed from parallel spins. With the full k-points, and relaxed only where that promised a gain, the best other state lies within 0.1 meV per U of it. The list leaves out further states, from +0.1 up.", "The electrons with a U may settle in several states, and this is the lowest that a search found in this cell."]}}